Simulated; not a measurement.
{"formula": "Y5Si2Bi2", "space_group": "Cmce", "property": "optical response and colour of a metal", "method": {"name": "r²SCAN+rVV10", "program": "dft", "known_error": "In our tests on 21 metals, its reflectance near 633 nm missed the measured one by 4 percentage points in the median, but by 19 to 28 in copper, TiN and AuAl₂, and in an earlier test by 38 in VN."}, "notes": ["The spectrum is that of independent particles, without local fields or spin–orbit coupling. The free electrons' damping isn't calculated, but taken as 0.1 eV. The transitions between bands are smeared by 0.1 eV, and their lifetimes, which would smooth peaks and dips, are left out.", "A reflectance is a flat surface's at normal incidence, and the colour is that of its mirror reflection in daylight. They and ε are means over polarisations. The film is free-standing and has that mean ε, and the sunlight is AM1.5G. The sphere is far smaller than the wavelength, and a value for a range is a mean over photon energy. The dip is the lowest clear local minimum from 390 to 750 nm, and its place is only rough.", "The lowest plasmon is taken as the first energy at which ε₁ rises through zero with an ε₂ under 2, or under 5 if that zero is sharp. The strongest peak of energy loss can lie far higher. Over 8 eV ε₁ often grazes zero, so the plasmon can be many eV wide, and another zero could have counted. Its energy hasn't been tested against measurement."], "values": {"unscreened_plasma_energy_of_free_electrons_eV": 1.85, "least_unscreened_plasma_energy_over_polarisations_eV": 1.22, "polarisation_of_plasmon_and_onset": "along b", "lowest_plasmon_eV": 14.43, "interband_onset_eV": null, "reflectance_percent": {"450 nm": 38, "550 nm": 44, "633 nm": 45, "650 nm": 45}, "permittivity_at_633_nm": {"ε1": 6.1, "ε2": 16}, "dip_in_reflectance": {"wavelength_nm": 420, "reflectance_percent": 37}, "interband_ε2": {"0.5 eV": 27, "0.75 eV": 17, "1 eV": 19, "1.25 eV": 14, "1.5 eV": 16, "2 eV": 16, "3 eV": 10, "5 eV": 9.7}, "colour_CIELAB": {"L*": 72, "a*": 0, "b*": 7, "C*": 7}, "sunlight_absorbed_by_an_opaque_piece_percent": 56, "daylight_through_a_10_nm_film_percent": 32, "width_of_hyperbolic_range_eV": 0.0, "absorption_of_a_small_sphere_in_water_um2_per_um3": {"400 to 700 nm": 15, "700 to 1350 nm": 5.4}, "mean_interband_ε2_from_800_to_2500_nm": 18}, "structure": {"cell": {"a": 15.259, "b": 7.919, "c": 7.933}, "sites": [["Y", "4a", 0, 0, 0], ["Y", "16g", 0.1231, 0.1633, 0.3367], ["Si", "8f", 0, 0.1371, 0.6357], ["Bi", "8d", 0.2062, 0, 0]], "relaxed_in": "r²SCAN+rVV10", "starting_structure": "a calculated one from the Alexandria database"}, "ground_state": {"method": "r²SCAN+rVV10", "program": "dft", "energy_above_hull_meV_per_atom": 0, "magnetic_order": "none"}, "notes_on_the_results": {"notes": ["The free electrons' plasma energy is 1.85 eV (1.2 along a, 2.2 along b and 2.0 along c). The plasmon is given for light polarised along b, where the crystal conducts best. That polarisation's ε₁ first rises through zero at 0.62 eV, but with an ε₂ of 17 that is too damped to count as a plasmon. The lowest zero that is sharp, or has little loss, is the plasmon at 14.43 eV.", "Up to 8 eV, the mean ε₂ of the transitions between bands has a local peak of 12 at 4.2 eV. For light polarised along b, the ε₂ of the transitions between bands is already over 1 at 0.3 eV, the lowest energy that is looked at, so no onset is given. A clear window, in which it stays under 1 just above the plasmon, is looked for only where the plasmon lies under 5 eV.", "At 633 nm, depending on the polarisation, it reflects 47% along a, 45% along b and 43% along c, a contrast of 4 points.", "The absorption of a small sphere of it in water has no strong, clear peak between 0.5 and 5 eV, but rises to 50 μm² per μm³ by 5 eV. The sphere's plasmon needs ε₁ near −3.5 and a small ε₂.", "From 4.35 eV to 4.68 eV, ε₁ is negative for one polarisation and positive for another, and that is the widest of several such stretches. But to count as hyperbolic it has to be larger in size than ε₂ in both, and no such range is 0.05 eV wide. Within that stretch it comes nearest at 4.61 eV, where ε is −0.55 + 11i along a, 0.28 + 11i along b and 0.55 + 11i along c."]}, "run_times": {"this_property": ["r²SCAN+rVV10 single point with independent-particle optics (18 atoms, 144 k-points, 36-point k-mesh for the optics, 275 bands, k·p interpolation between the k-points): 65 s on 16 vCPUs (AMD EPYC)."]}}